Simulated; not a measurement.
{"formula": "Ba5Re3O15(NO3)", "space_group": "P6_3cm", "property": "effective masses", "method": {"name": "r²SCAN without spin–orbit coupling or phonons, as the bare bands' conductivity masses, averaged over each edge's carriers at 300 K", "program": "The DFT code and BoltzTraP2 26.3.1"}, "notes": ["A carrier's mass is the harmonic mean over directions.", "The distance to the next band is the least at one k-point, among the states within 0.1 eV of the edge.", "A density-of-states mass gives the effective density of states at 300 K, and can lie under the conductivity mass where a band isn't parabolic.", "Coordinates of k are in the reciprocal axes of the conventional cell.", "The remaining notes are on the crystal's structure and ground state.", "The gap in r²SCAN is typically 20 to 30% too narrow, by our tests."], "caution": "Some of these results are doubtful; see the notes after them.", "values": {"electron_mass_mₑ": 15, "electron_masses_by_direction_mₑ": {"in the ab plane": 13, "along c": 23}, "electron_density_of_states_mass_mₑ": 14, "effective_density_of_conduction_states_at_300_K_per_cm3": 1.3e+21, "conduction_bottom_at": "near k = (0.31, 0.31, 0.25)", "distance_to_the_next_conduction_band_eV": 0.0, "hole_mass_mₑ": 15, "hole_masses_by_direction_mₑ": {"in the ab plane": 21, "along c": 9.7}, "hole_density_of_states_mass_mₑ": 12, "effective_density_of_valence_states_at_300_K_per_cm3": 1e+21, "valence_top_at": "near k = (0, 0, 0.22)", "distance_to_the_next_valence_band_eV": 0.0}, "structure": {"cell": {"a": 11.281, "c": 7.697}, "sites": [["Ba", "4b", "1/3", "2/3", 0], ["Ba", "6c", 0.2778, 0, 0.2464], ["Re", "6c", 0.395, 0, 0.7977], ["N", "2a", 0, 0, 0.4136], ["O", "6c", 0.1109, 0, 0.912], ["O", "6c", 0.3036, 0, 0.6157], ["O", "12d", 0.1276, 0.5508, 0.2564], ["O", "12d", 0.1291, 0.3965, 0.9399]], "relaxed_in": "r²SCAN", "starting_structure": "a measured one from the Crystallography Open Database"}, "ground_state": {"method": "r²SCAN", "program": "dft", "energy_above_hull_meV_per_atom": 0, "magnetic_order": "none"}, "notes_on_the_results": {"notes": ["HSE06 puts the valence top at K, so the holes' masses may differ from these.", "The remaining notes are on the crystal's structure and ground state.", "The crystal's relaxation moved far from the starting structure."], "on_the_method": {"known_error": "We have no test on bands as narrow as its electrons' and holes', whose masses depend strongly on the functional, and whose real carriers often hop as small polarons."}}, "run_times": {"this_property": ["r²SCAN single point with band energies, 5 runs (54 atoms, 12 k-points): from 19 s (bands at 16 k-points) to 7.3 min (bands at 320 k-points) on 16 vCPUs (AMD EPYC), summing to 14 min.", "r²SCAN single point with band energies (54 atoms, 12 k-points, bands at 2 k-points): 28 s on 4 vCPUs (AMD EPYC).", "BoltzTraP2, band interpolation and Boltzmann transport (54 atoms, 14 bands, 75 irreducible k-points): 4 s on 4 vCPUs (AMD EPYC).", "Together these used 3.9 vCPU-hours."]}}